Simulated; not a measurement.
{"title": "Selective deposition: Ru(tmm)(CO)₃ [tricarbonyl(trimethylenemethane)ruthenium] on a layer of the inhibitor APTES [(3-aminopropyl)triethoxysilane] on methylated amorphous SiO₂ (a model of SiOCH), with 2.8 Si–CH₃ and 1.4 OH per nm²", "layer": {"each_molecule_binds_by": "APTES + H* → SiC₇H₁₈NO₂* + C₂H₆O", "molecules_in_the_full_cell": 1, "molecules_per_nm2": 0.7, "note": "The layer is taken as given here, whether or not it would form and last at a process's temperature."}, "notation": "A star marks what is bound to the surface, and an inhibitor's group is written as its formula in square brackets.", "series": [{"series": "Selective deposition: Ru(tmm)(CO)₃ [tricarbonyl(trimethylenemethane)ruthenium] on a layer of APTES [(3-aminopropyl)triethoxysilane] on each surface", "what_changes": "the surface"}, {"series": "Selective deposition: each precursor on a layer of APTES [(3-aminopropyl)triethoxysilane] on methylated amorphous SiO₂ (a model of SiOCH), with 2.8 Si–CH₃ and 1.4 OH per nm²", "what_changes": "the precursor"}, {"series": "Selective deposition: Ru(tmm)(CO)₃ [tricarbonyl(trimethylenemethane)ruthenium] on a layer of each inhibitor on methylated amorphous SiO₂ (a model of SiOCH), with 2.8 Si–CH₃ and 1.4 OH per nm²", "what_changes": "the inhibitor"}], "method": {"slab": "The slab was cut from a glass that the learned potential PET-MAD-S 1.6 quenched from the melt, and that r²SCAN+rVV10 relaxed to zero stress. Its lower part is held, and the cut bonds there are capped with H or OH. That potential chose which silanols to condense, and CH₃ then took the place of four of the six OH that were left. One OH lies in the open, and the other is sheltered, on a Si that also bears a CH₃. r²SCAN+rVV10 relaxed that, and found none of a learned potential's annealed forms lower. Learned potentials proposed the layer's packing. For this record DFT relaxed all but the 34 held atoms of the slab's 137 (Si₃₀C₁₁H₃₇NO₅₈), in a periodic cell of 12.05 by 12.04 Å at 91° (1.45 nm²) that is 30 Å high.", "dft": "Plane-wave PAW DFT, with a cutoff of 540 eV (around which the plane waves fade out), the Γ point alone, Gaussian smearing of 0.01 eV and a dipole correction. Each gas is one molecule in a box, at the same cutoff. Structures were converged on r²SCAN+rVV10's own forces, to 0.05 eV/Å, or at worst 0.1, unless a doubt says otherwise, by our optimiser, in which a learned potential only chooses the next point. Each energy is then a single point with a search for lower electronic states, magnetic ones included. The values in HSE06-D3(BJ), optB88-vdW, rev-vdW-DF2 and ωB97M-V are such single points on r²SCAN+rVV10's structures, and not those methods' own minima or saddles.", "search": "The structures were proposed by the potential PET-MAD (PET-MAD-S 1.6, learned from r²SCAN without spin), with D3(BJ) added. For binding, the whole precursor was dropped on the layer from up to 32 starts, and the lowest were briefly annealed with the layer. A reaction's own start counts as bound too, unless the potential's way in to it has a hump that would hinder it. A lower start behind such a hump is noted, or listed as a reaction if it binds by over 1.8 eV. Each search's energies count from the lowest, in DFT, of a few forms of the layer alone, among them any lower one that it had itself made. These reactions were searched, unless a note says otherwise: the sort that is fastest on the clean face and up to two others, at the roomiest places that the layer leaves, and the likeliest of a few sorts of attack on the inhibitor. For each, the precursor was lowered into the layer from up to 32 starts, held with its bonds half made, and annealed. The lowest structures were climbed to saddles, or scanned along those bonds. Where the top was low, the precursor was also drawn back out by stages, to look for a higher point on its way in. DFT then converged the best path's top and its products, but didn't follow the path between them. A saddle has a negative curvature in DFT along the reacting bonds, and may have soft unstable motions besides. Where none was reached, the top is a structure that springs held, without the springs' energy, which can lie above or below the true saddle. Where the way in has a top too, the values are for the one whose free energy at 500 K is estimated to be higher, and each rate takes whichever is higher by its own method and temperature. A second learned potential also annealed some of the best structures, and its structure is used where DFT found that clearly lower. A lower pose or path, or another reaction altogether, may exist.", "warnings": "The optimiser's points go through the program's interface for dynamics, which can warn of a trajectory's energy whenever the search jumps to an unrelated structure. A real change of electronic state at a given structure shows against its single point, and is then listed as a doubt.", "states": "All of these are r²SCAN+rVV10's, unless a key names another method. An atom's number is its place in the cell, and a bonded neighbour is any atom within about 1.3 times the sum of the covalent radii, which at a saddle can be a mere contact. Energies count from the surface before the step, with any arriving gas far away. A slab's gap and edges are those of the whole thin slab at its k-points, surface states and underside included, so they aren't the material's own. The dipole is the whole cell's, and is positive where its positive end is on top. The room above a site is the mean distance to the inhibitors' nearest heavy atom from points 1.5, 3 and 4.5 Å above it, each counted up to 6 Å. Positions are those of the precursor and the atoms that hold it, with the vacuum along +z.", "rates": "Rates are by transition-state theory, from each named method's energies on r²SCAN+rVV10's structures, with a value for each temperature. The spread is the range of the methods' logarithms. rev-vdW-DF2 and optB88-vdW are close kin, so their agreement shows little. Gases are ideal, with their translation, rigid rotation, symmetry number and spin. Estimated vibrations come from a rule of ours, which turns a gas's rigid motions into soft vibrations and is fitted to calculated ones, so their prefactors are only typical ones. On 919 calculated states, most of them outside that fit, it misses the free energy's thermal part by 12% on average (about 13-fold in a rate at 280 °C), and by far more with bulky ligands, so it's shifted to match a like calculated state where there is one. For a bulky precursor that is bonded or reacting on an insulator's layer, that shift instead comes from fits of ours to how tightly its structure is held, made on about 4,000 calculated states. With each face left out in turn, they miss those states' thermal part by 5% on average (about threefold in a rate at 250 °C). They're less sure in the most crowded states, and at a top that is no saddle. Every site is taken to cover 0.2 nm², to match the calculated one, to ignore its neighbours and to trap each molecule that strikes it while it's empty. Desorption follows from that by detailed balance. “At once” marks a constant over kT/h, about 10¹³ s⁻¹, where this theory fails and no spread is given. A reaction's rate is how fast an unreacted site is converted for good, if that were its only reaction. A product can fall back until its by-product leaves, or until a further step uses it up, which is assumed to take a second. Only the time that a site spends unreacted is counted, so a rate can exceed that step's. The rate includes the wait for a molecule, so it can't exceed the collisions, and methods that all reach that limit may still differ on the barrier. Tunnelling, other conformers and a weakly bound molecule's free gliding are left out, so the spread isn't the whole error. These are single steps on an ideal face, and not rates of growth."}, "known_errors": ["This method's transition states missed our check against measurements: r²SCAN+rVV10 put 18 of 19, mostly of small molecules on silicon and metals, lower against the gas than experiments do, and was off by 0.38 eV on average (76% of their mean size, or 3.7 decades in a rate at 250 °C), and rev-vdW-DF2 by 0.30 eV (59%). A second check judged r²SCAN+rVV10's mean errors by pass marks that we fixed beforehand. Its measurements are mostly of small molecules, and its desorptions mostly of weakly bound ones, near 200 K. The 55 free-energy barriers to desorption from metals were 22% off, mostly too high, which passes, but is no better than guessing one value for all (rev-vdW-DF2 was 30% off, mostly too low, and misses). Without Au and Ag r²SCAN+rVV10's error is 32%, which would miss. The 31 on bare oxides and graphite were 18% off, which passes (rev-vdW-DF2 was 29% off, and misses). The 20 prefactors of desorption were 1.5 decades off, mostly too high, which only just passes, but is no better than guessing one value for all. The 16 free-energy barriers to a first reaction on metals were 26% off, mostly too low, which misses (rev-vdW-DF2 was 26% off, mostly too low, and misses). The 14 free-energy barriers to a layer's decomposition on metals were 51% off, mostly too high, which misses, and is no better than guessing one value for all (rev-vdW-DF2 was 50% off, and misses). The worst was four times too high, in a perfect layer that left its fragments no free site, and 3 more layers gave no value. The 10 chances that a precursor reacts at a collision were 4.2 decades off, too high in 8, which misses, and is no better than guessing one value for all (rev-vdW-DF2 was 4.0 decades off, too high in 8, and misses). About half of those references are our estimates from the dose that saturates a face, whereas the calculation is for its best site. The 12 chances that H₂ or CH₄ reacts at a collision with a metal were 1.6 decades off, too high in 12, which passes (rev-vdW-DF2 was 1.0 decades off, too high in 10, and passes). The 43 full layers' densities were 27% off, which misses. On metals the outcome was right for 42 of 43 molecules that react on heating, and 18 of 27 that leave whole, which misses. Another 5 of its slowest cases hadn't ended. No rate was checked for a precursor of Mo, Ru or Hf, on a native oxide, or for any precursor on a layer.", "The layer is one packing in a small periodic cell, on an ideal slab, and a missing molecule repeats in every cell. A real layer has a range of gaps, and boundaries and dirt, and can spread aside to make room. A co-reactant can also change it, as by hydrolysing a silane's remaining ligands. So these numbers don't say whether a real film grows. No barrier in a layer has been checked against a measurement.", "Forty cases on layers were searched again, from another seed and with twice the effort. In r²SCAN+rVV10, 76 bound states moved by 0.06 eV on average (5% of the binding), and three were lower by 0.2 to 0.9 eV. 126 reactions' tops moved by 0.15 eV (13% of their mean distance from the gas's level): 12 were lower by 0.2 to 1.3 eV, and 14 higher by 0.2 to 1.0. So the fastest rate at 250 °C moved over a hundredfold on 17 of 75 faces. Both searches share their potentials and their rules for sites, and can miss the same path.", "Outside the rates, energies are electronic ones, extrapolated to no smearing, with no zero-point, thermal or entropy terms and no spin–orbit coupling. They hold for this slab and coverage, and the slab's size wasn't varied for this case.", "These are calculated steps on ideal slabs, and no forecast of whether or where a film grows, even where the methods agree. A rule that we built on such steps called 22 of 50 published cases of selective deposition rightly (44%), where always saying “no selectivity” gets 25.", "The SiOCH slab may not be in its lowest form. "], "doubts": ["This is one patch of 1.5 nm² of one glass, whose sites differ from each other and from other patches'. It has strained small rings, and hollows about 5 Å deep. Its methyls are all on top, where a real low-k film also has them inside, and often pores."], "on_the_full_layer": {"the_layer_alone": {"room_above_the_roomiest_site_Å": 4.5, "gap_eV": {"r²SCAN+rVV10": 4.15, "HSE06-D3(BJ)": 5.11}, "band_edges_from_the_vacuum_eV": {"r²SCAN+rVV10": {"highest_filled": -5.77, "lowest_empty": -1.63}, "HSE06-D3(BJ)": {"highest_filled": -6.52, "lowest_empty": -1.4}}, "dipole_e_Å": -0.32}, "binding": {"value": {"quantity": "adsorption energy of the whole precursor, which is negative where it binds", "eV": {"r²SCAN+rVV10": -0.66, "HSE06-D3(BJ)": -0.73, "optB88-vdW": -0.88, "rev-vdW-DF2": -0.6, "ωB97M-V": -0.71}, "agreement": "The slab's 5 methods with dispersion agree on the sign, and span 0.28 eV, or 42% of r²SCAN+rVV10's value."}, "held_by": "no bond or hydrogen bond, going by distances", "shortest_distances_Å": {"its O to an inhibitor's H": 2.41}, "height_of_its_Ru_above_the_undisturbed_layer's_highest_heavy_atom_Å": -0.6, "bader_charge_of_the_bound_molecule_e": -0.01}, "reactions": [{"sort": "addition of the face's O–H to its tmm ligand and its Ru", "equation": "O–H* + Ru(tmm)(CO)₃ → O–Ru(CO)₃(tmm·H)*"}, {"sort": "loss of its CO to the gas", "equation": "Ru(tmm)(CO)₃ → Ru(tmm)(CO)₂* + CO", "outcome": "DFT converged a saddle, which in the learned potential leads from the whole precursor to the products. On the way in between the inhibitors, the potential found no hump that lay above both its own top of the reaction and a level 1.1 eV under the gas.", "values": [{"quantity": "energy of the saddle, from the layer and the gas apart", "eV": {"r²SCAN+rVV10": 1.3, "HSE06-D3(BJ)": 1.22, "optB88-vdW": 0.95, "rev-vdW-DF2": 1.35, "ωB97M-V": 1.02}, "agreement": "The slab's 5 methods with dispersion agree on the sign, and span 0.40 eV, or 31% of r²SCAN+rVV10's value."}, {"quantity": "barrier, from the bound precursor to the saddle", "eV": {"r²SCAN+rVV10": 1.95, "HSE06-D3(BJ)": 1.95, "optB88-vdW": 1.83, "rev-vdW-DF2": 1.96, "ωB97M-V": 1.74}, "agreement": "The slab's 5 methods with dispersion span 0.22 eV, or 11% of r²SCAN+rVV10's value."}, {"quantity": "that top less the same reaction's on the clean face, each from its own reactants apart, in its own cell and at its own best site, which needn't be the same one", "eV": {"r²SCAN+rVV10": 0.1, "HSE06-D3(BJ)": 0.07, "optB88-vdW": 0.0, "rev-vdW-DF2": 0.14, "ωB97M-V": -0.09}, "agreement": "The slab's 5 methods with dispersion disagree on the sign, and span 0.23 eV, about a value near zero."}, {"quantity": "reaction energy with all the products on the surface, from the layer and the gas apart", "eV": {"r²SCAN+rVV10": 1.22, "HSE06-D3(BJ)": 1.16, "optB88-vdW": 0.91, "rev-vdW-DF2": 1.32, "ωB97M-V": 0.88}, "agreement": "The slab's 5 methods with dispersion agree on the sign, and span 0.44 eV, or 36% of r²SCAN+rVV10's value."}, {"quantity": "reaction energy with its last product in the gas, from the layer and the gas apart", "eV": {"r²SCAN+rVV10": 1.44, "HSE06-D3(BJ)": 1.36, "optB88-vdW": 1.18, "rev-vdW-DF2": 1.48, "ωB97M-V": 1.1}, "agreement": "The slab's 5 methods with dispersion agree on the sign, and span 0.38 eV, or 26% of r²SCAN+rVV10's value."}], "states": [{"state": "the reaction's top", "energy_eV": 1.3, "lengths_Å": {"Ru138–O76": 2.91, "Ru138–C149": 3.05}, "height_of_its_Ru_above_the_undisturbed_layer's_highest_heavy_atom_Å": -1.7, "bonded_neighbours_Å": {"O76": "Si67 1.61, Si69 1.64", "Ru138": "C153 1.88, C151 1.88, C140 2.07, C142 2.13, C141 2.25, C139 2.28", "C149": "O150 1.13"}, "bader_charges_e": {"O76": -1.67, "Ru138": 0.85, "C149": 1.17}, "gap_eV": {"r²SCAN+rVV10": 2.64, "HSE06-D3(BJ)": 3.8}, "dipole_e_Å": -0.17}, {"state": "the products on the surface", "energy_eV": 1.22, "lengths_Å": {"Ru138–O76": 2.54, "Ru138–C149": 3.66}, "height_of_its_Ru_above_the_undisturbed_layer's_highest_heavy_atom_Å": -1.9, "bonded_neighbours_Å": {"O76": "Si67 1.62, Si69 1.65", "Ru138": "C153 1.87, C151 1.87, C140 2.07, C142 2.13, C141 2.24, C139 2.28", "C149": "O150 1.13"}, "bader_charges_e": {"O76": -1.66, "Ru138": 0.86, "C149": 1.2}, "gap_eV": {"r²SCAN+rVV10": 3.06, "HSE06-D3(BJ)": 4.23}, "dipole_e_Å": -0.26}, {"state": "the surface without what leaves", "energy_eV": 1.44, "lengths_Å": {"Ru138–O76": 2.52}, "height_of_its_Ru_above_the_undisturbed_layer's_highest_heavy_atom_Å": -2.0, "bonded_neighbours_Å": {"O76": "Si67 1.62, Si69 1.66", "Ru138": "C151 1.87, C153 1.88, C140 2.07, C142 2.13, C141 2.25, C139 2.28"}, "bader_charges_e": {"O76": -1.66, "Ru138": 0.86}, "gap_eV": {"r²SCAN+rVV10": 3.17, "HSE06-D3(BJ)": 4.33}, "dipole_e_Å": -0.3}]}, {"sort": "an attack at a lone pair of the inhibitor's N", "equation": "[C₇H₁₈NO₂Si]* + Ru(tmm)(CO)₃ → [C₇H₁₈NO₂Si]Ru(tmm)(CO)₂* + CO", "outcome": "DFT converged a saddle. On the way in between the inhibitors, the potential found no hump that lay above both its own top of the reaction and a level 1.1 eV under the gas.", "doubts": ["Some of these results are doubtful; see the notes after them."], "values": [{"quantity": "energy of the saddle, from the layer and the gas apart", "eV": {"r²SCAN+rVV10": 1.18, "HSE06-D3(BJ)": 1.24, "optB88-vdW": 0.94, "rev-vdW-DF2": 1.22, "ωB97M-V": 1.14}, "agreement": "The slab's 5 methods with dispersion agree on the sign, and span 0.30 eV, or 25% of r²SCAN+rVV10's value."}, {"quantity": "barrier, from the bound precursor to the saddle", "eV": {"r²SCAN+rVV10": 1.84, "HSE06-D3(BJ)": 1.97, "optB88-vdW": 1.82, "rev-vdW-DF2": 1.82, "ωB97M-V": 1.85}, "agreement": "The slab's 5 methods with dispersion span 0.15 eV, or 8% of r²SCAN+rVV10's value."}, {"quantity": "reaction energy with all the products on the surface, from the layer and the gas apart", "eV": {"r²SCAN+rVV10": 0.26, "HSE06-D3(BJ)": 0.14, "optB88-vdW": 0.0, "rev-vdW-DF2": 0.31, "ωB97M-V": -0.06}, "agreement": "The slab's 5 methods with dispersion disagree on the sign, and span 0.37 eV, or 142% of r²SCAN+rVV10's value."}, {"quantity": "reaction energy with its last product in the gas, from the layer and the gas apart", "eV": {"r²SCAN+rVV10": 0.45, "HSE06-D3(BJ)": 0.34, "optB88-vdW": 0.26, "rev-vdW-DF2": 0.48, "ωB97M-V": 0.14}, "agreement": "The slab's 5 methods with dispersion agree on the sign, and span 0.34 eV, or 76% of r²SCAN+rVV10's value."}], "states": [{"state": "the reaction's top", "energy_eV": 1.18, "lengths_Å": {"Ru138–N109": 2.8, "Ru138–C149": 2.49}, "height_of_its_Ru_above_the_undisturbed_layer's_highest_heavy_atom_Å": 0.1, "bonded_neighbours_Å": {"N109": "H120 1.01, H121 1.02, C110 1.47", "Ru138": "C151 1.88, C153 1.88, C140 2.08, C142 2.14, C139 2.26, C141 2.32, C149 2.49", "C149": "O150 1.14, Ru138 2.49"}, "bader_charges_e": {"N109": -1.04, "Ru138": 0.89, "C149": 1.06}, "gap_eV": {"r²SCAN+rVV10": 2.74, "HSE06-D3(BJ)": 3.63}, "dipole_e_Å": -0.2}, {"state": "the products on the surface", "energy_eV": 0.26, "lengths_Å": {"Ru138–N109": 2.23, "Ru138–C149": 5.32}, "height_of_its_Ru_above_the_undisturbed_layer's_highest_heavy_atom_Å": -0.3, "bonded_neighbours_Å": {"N109": "H120 1.01, H121 1.02, C110 1.49, Ru138 2.23", "Ru138": "C153 1.87, C151 1.88, C140 2.07, C142 2.19, C141 2.25, C139 2.26, N109 2.23", "C149": "O150 1.13"}, "bader_charges_e": {"N109": -1.03, "Ru138": 0.9, "C149": 1.2}, "gap_eV": {"r²SCAN+rVV10": 3.86, "HSE06-D3(BJ)": 4.66}, "dipole_e_Å": -0.7}, {"state": "the surface without what leaves", "energy_eV": 0.45, "lengths_Å": {"Ru138–N109": 2.23}, "height_of_its_Ru_above_the_undisturbed_layer's_highest_heavy_atom_Å": -0.3, "bonded_neighbours_Å": {"N109": "H120 1.01, H121 1.02, C110 1.49, Ru138 2.23", "Ru138": "C153 1.87, C151 1.88, C140 2.07, C142 2.19, C139 2.25, C141 2.26, N109 2.23"}, "bader_charges_e": {"N109": -1.03, "Ru138": 0.9}, "gap_eV": {"r²SCAN+rVV10": 3.86, "HSE06-D3(BJ)": 4.63}, "dipole_e_Å": -0.7}], "positions_Å": {"the reaction's top": "N109 8.77 -3.61 18.09; C110 10.17 -3.20 18.16; H120 8.63 -4.52 18.51; H121 8.46 -3.68 17.12; Ru138 6.73 -2.34 19.52; C139 7.10 -3.86 21.15; C140 5.80 -3.27 21.13; C141 4.92 -3.67 20.10; C142 5.80 -1.86 21.39; H143 7.81 -3.54 21.89; H144 7.21 -4.89 20.80; H145 3.97 -3.16 19.98; H146 4.96 -4.69 19.73; H147 4.86 -1.32 21.30; H148 6.48 -1.46 22.13; C149 5.88 -3.57 17.53; O150 4.88 -3.62 16.98; C151 8.27 -1.35 19.93; O152 9.13 -0.73 20.37; C153 5.91 -0.92 18.58; O154 5.40 0.01 18.14"}, "notes_on_the_results": {"doubts": ["Its saddle wasn't followed down to the reactants and the products."]}}], "rates": {"celsius": [150, 250, 350], "gas_pressure_Pa": 10, "log10_collisions_with_a_site_per_second": [4.2, 4.2, 4.1], "the_whole_molecule": {"vibrations": "estimated", "entropy_of_adsorption_J_per_mol_K_at_250_C_and_1_bar": -184, "desorption": {"log10_prefactor_per_second_at_250_C": 17.6, "arrhenius_activation_energy_eV_at_250_C": {"r²SCAN+rVV10": 0.54, "rev-vdW-DF2": 0.49, "optB88-vdW": 0.77, "HSE06-D3(BJ)": 0.62, "ωB97M-V": 0.6}, "log10_rate_constant_per_second": {"r²SCAN+rVV10": [11.0, 12.3, "at once"], "rev-vdW-DF2": [11.7, 12.8, "at once"], "optB88-vdW": [8.4, 10.1, 11.3], "HSE06-D3(BJ)": [10.2, 11.6, 12.6], "ωB97M-V": [10.4, 11.8, 12.7], "spread": [3.3, 2.7, null]}}, "log10_share_of_sites_taken_if_it_did_not_react": {"r²SCAN+rVV10": [-6.8, -8.1, -9.0], "rev-vdW-DF2": [-7.5, -8.7, -9.4], "optB88-vdW": [-4.1, -6.0, -7.2], "HSE06-D3(BJ)": [-6.0, -7.4, -8.4], "ωB97M-V": [-6.1, -7.6, -8.5], "spread": [3.4, 2.7, 2.2]}}, "reactions": [{"equation": "O–H* + Ru(tmm)(CO)₃ → O–Ru(CO)₃(tmm·H)*"}, {"equation": "Ru(tmm)(CO)₃ → Ru(tmm)(CO)₂* + CO", "vibrations": "estimated", "over_its_transition_state_from_the_bound_molecule": {"log10_prefactor_per_second_at_250_C": 13.2, "log10_rate_constant_per_second": {"r²SCAN+rVV10": [-9.7, -5.3, -2.3], "rev-vdW-DF2": [-9.7, -5.3, -2.3], "optB88-vdW": [-8.2, -4.1, -1.4], "HSE06-D3(BJ)": [-9.6, -5.3, -2.3], "ωB97M-V": [-7.1, -3.2, -0.6], "spread": [2.6, 2.1, 1.7]}}, "log10_rate_per_site_per_second_if_it_were_the_only_reaction": {"r²SCAN+rVV10": [-16.5, -13.4, -11.3], "rev-vdW-DF2": [-17.2, -14.0, -11.8], "optB88-vdW": [-12.5, -10.2, -8.6], "HSE06-D3(BJ)": [-15.6, -12.7, -10.7], "ωB97M-V": [-13.2, -10.8, -9.1], "spread": [4.7, 3.8, 3.2]}}, {"equation": "[C₇H₁₈NO₂Si]* + Ru(tmm)(CO)₃ → [C₇H₁₈NO₂Si]Ru(tmm)(CO)₂* + CO, where the inhibitor's group is in square brackets", "vibrations": "estimated", "over_its_transition_state_from_the_bound_molecule": {"log10_prefactor_per_second_at_250_C": 13.2, "arrhenius_activation_energy_eV_at_250_C": {"r²SCAN+rVV10": 1.82, "rev-vdW-DF2": 1.8, "optB88-vdW": 1.8, "HSE06-D3(BJ)": 1.95, "ωB97M-V": 1.83}, "log10_rate_constant_per_second": {"r²SCAN+rVV10": [-8.4, -4.3, -1.5], "rev-vdW-DF2": [-8.2, -4.1, -1.3], "optB88-vdW": [-8.2, -4.1, -1.3], "HSE06-D3(BJ)": [-10.0, -5.6, -2.6], "ωB97M-V": [-8.6, -4.4, -1.6], "spread": [1.8, 1.5, 1.3]}}, "log10_reverse_rate_constant_per_second": {"r²SCAN+rVV10": [1.2, 3.3, 4.7], "rev-vdW-DF2": [1.4, 3.5, 4.9], "optB88-vdW": [1.1, 3.2, 4.7], "HSE06-D3(BJ)": [-0.9, 1.6, 3.3], "ωB97M-V": [-2.1, 0.7, 2.5], "spread": [3.5, 2.8, 2.4]}, "desorption_of_its_by_product": "at once", "log10_chance_that_a_colliding_molecule_reacts_before_it_leaves": {"r²SCAN+rVV10": [-19.5, -16.6, -14.6], "rev-vdW-DF2": [-19.9, -17.0, -14.9], "optB88-vdW": [-16.5, -14.3, -12.6], "HSE06-D3(BJ)": [-20.2, -17.2, -15.1], "ωB97M-V": [-19.0, -16.2, -14.3], "spread": [3.7, 2.9, 2.5]}, "log10_rate_per_site_per_second_if_it_were_the_only_reaction": {"r²SCAN+rVV10": [-15.3, -12.5, -10.5], "rev-vdW-DF2": [-15.7, -12.8, -10.8], "optB88-vdW": [-12.3, -10.1, -8.5], "HSE06-D3(BJ)": [-16.0, -13.0, -11.0], "ωB97M-V": [-14.7, -12.0, -10.1], "spread": [3.7, 2.9, 2.5]}}]}}, "run_times": ["annealing of the layer with the learned potential PET-MAD and D3(BJ) (137 atoms): 517 s on 16 vCPUs (AMD EPYC).", "search for the precursor's poses on the layer with the learned potential PET-MAD and D3(BJ) (154 atoms): 1,268 s on 16 vCPUs (AMD EPYC).", "search for the precursor's reaction in the layer with the learned potential PET-MAD and D3(BJ), 3 runs (154 atoms): 3,915 to 4,858 s each on 16 vCPUs (AMD EPYC).", "r²SCAN+rVV10 relaxation of a molecule in the DFT code, with the learned potential PET-MAD choosing the steps, 2 runs (2 to 17 atoms): 14 to 42 s each on 8 vCPUs (AMD EPYC).", "r²SCAN+rVV10 single point of a molecule in the DFT code, with a search for lower electronic states, 2 runs (2 to 17 atoms): 18 to 45 s each on 8 vCPUs (AMD EPYC).", "r²SCAN+rVV10 relaxation, with the learned potential PET-MAD choosing the steps, 12 runs (137 to 154 atoms): 16 to 313 s each on 16 vCPUs (AMD EPYC, Intel Xeon).", "anneals by molecular dynamics, and relaxations with a learned potential, and not DFT, 5 runs (154 atoms): 142 to 197 s each on one shared H100.", "r²SCAN+rVV10 single point, with a search for lower electronic states, 10 runs (137 to 154 atoms): 67 to 415 s each on 16 vCPUs (AMD EPYC, Intel Xeon).", "r²SCAN+rVV10 search for a saddle in the DFT code, with the learned potential PET-MAD choosing the steps, 5 runs (154 atoms): 175 to 949 s each on 16 vCPUs (AMD EPYC, Intel Xeon).", "rev-vdW-DF2 single point, with a search for lower electronic states (137 atoms): 72 s on 16 vCPUs (AMD EPYC).", "optB88-vdW single point, with a search for lower electronic states (137 atoms): 220 s on 16 vCPUs (Intel Xeon).", "HSE06-D3(BJ) single point, with a search for lower electronic states (137 atoms): 513 s on 16 vCPUs (Intel Xeon).", "ωB97M-V single point, with a search for lower electronic states (137 atoms): 589 s on 16 vCPUs (AMD EPYC).", "rev-vdW-DF2 single point of a molecule in the DFT code, with a search for lower electronic states, 2 runs (2 to 17 atoms): 12 to 36 s each on 8 vCPUs (AMD EPYC).", "optB88-vdW single point of a molecule in the DFT code, with a search for lower electronic states, 2 runs (2 to 17 atoms): 10 to 38 s each on 8 vCPUs (AMD EPYC).", "HSE06-D3(BJ) single point of a molecule in the DFT code, with a search for lower electronic states (17 atoms): 16 s on one H200.", "ωB97M-V single point of a molecule in the DFT code, with a search for lower electronic states (17 atoms): 24 s on one H200.", "HSE06-D3(BJ) single point of a molecule in the DFT code, with a search for lower electronic states (2 atoms): 11 s on 8 vCPUs (AMD EPYC).", "ωB97M-V single point of a molecule in the DFT code, with a search for lower electronic states (2 atoms): 28 s on 8 vCPUs (AMD EPYC).", "rev-vdW-DF2 single points on 9 structures in the DFT code, with a search for lower electronic states (154 atoms): 580 s on 16 vCPUs (AMD EPYC).", "optB88-vdW single points on 9 structures in the DFT code, with a search for lower electronic states (154 atoms): 511 s on 16 vCPUs (AMD EPYC).", "HSE06-D3(BJ) single points on 9 structures in the DFT code, with a search for lower electronic states (154 atoms): 2,258 s on 16 vCPUs (Intel Xeon).", "ωB97M-V single points on 9 structures in the DFT code, with a search for lower electronic states (154 atoms): 9,201 s on 16 vCPUs (AMD EPYC)."]}